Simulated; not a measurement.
{"formula": "K2YGaI6", "space_group": "R3", "property": "electric field gradients and quadrupole couplings", "method": {"name": "r²SCAN+rVV10", "program": "dft", "known_error": "In our tests on 74 crystals, 83 quadrupole couplings of various elements lay typically 10% from the measured ones, and within 25% four times in five, though small ones can be far off."}, "notes": ["The gradients are for atoms at rest. Vzz is the tensor's principal value of largest size. A coupling is the size of eQVzz/h, for the isotope's tabulated quadrupole moment Q (Stone, IAEA, INDC(NDS)-0833, 2021). A site's number counts its element's sites in the structure's order.", "Spin–orbit coupling is left out, which can move the gradients at and beside I. In our tests it moved some heavy elements' by next to nothing, and Bi's in Bi₂Se₃ by over half.", "The remaining notes are on the crystal's structure and ground state.", "The gap of a halide in r²SCAN+rVV10 is typically 25 to 35% too narrow, by our tests."], "structure": {"cell": {"a": 8.44, "c": 20.93}, "sites": [["K", "3a", 0, 0, 0], ["K", "3a", 0, 0, 0.4883], ["Y", "3a", 0, 0, 0.7024], ["Ga", "3a", 0, 0, 0.2079], ["I", "9b", 0.011, 0.4041, 0.4492], ["I", "9b", 0.069, 0.7128, 0.2829]], "relaxed_in": "r²SCAN+rVV10", "starting_structure": "a calculated one from the Alexandria database"}, "values": {"sites": {"K1": {"Vzz_1e21_V_per_m2": 0.7, "asymmetry": 0.0, "isotope": "39K", "quadrupole_coupling_size_MHz": 1.03, "highest_NQR_line_MHz": 0.513}, "K2": {"Vzz_1e21_V_per_m2": 0.77, "asymmetry": 0.0, "isotope": "39K", "quadrupole_coupling_size_MHz": 1.13, "highest_NQR_line_MHz": 0.563}, "Y": {"Vzz_1e21_V_per_m2": 0.21, "asymmetry": 0.0}, "Ga": {"Vzz_1e21_V_per_m2": 0.38, "asymmetry": 0.0, "isotope": "69Ga", "quadrupole_coupling_size_MHz": 1.58, "highest_NQR_line_MHz": 0.792}, "I1": {"Vzz_1e21_V_per_m2": 17.6, "asymmetry": 0.25, "Vzz_axis": "towards a neighbouring Y", "isotope": "127I", "quadrupole_coupling_size_MHz": 293, "highest_NQR_line_MHz": 86.8}, "I2": {"Vzz_1e21_V_per_m2": 18.7, "asymmetry": 0.17, "Vzz_axis": "at 15° to its shortest bond (to Y)", "isotope": "127I", "quadrupole_coupling_size_MHz": 311, "highest_NQR_line_MHz": 92.7}}}, "ground_state": {"method": "r²SCAN+rVV10", "program": "dft", "energy_above_hull_meV_per_atom": 66, "magnetic_order": "none"}, "notes_on_the_results": {"notes": ["By Löwdin's projections, I1's p orbital along the axis of Vzz holds 1.70 electrons, and the two across it 1.88 each on average; I2's p orbital along the axis of Vzz holds 1.69 electrons, and the two across it 1.87 each on average. These counts move charge from anions to cations, so they compare only between sites with like neighbours, and to about 0.03 electron. In our tests an imbalance of under 0.2 electron followed the gradient poorly."]}, "run_times": {"this_property": ["r²SCAN+rVV10 single point with electric field gradients (10 atoms, 98 k-points): 52 s on 4 vCPUs (Intel Xeon).", "r²SCAN+rVV10 single point (10 atoms, 98 k-points): 85 s on 4 vCPUs (Intel Xeon).", "Together these used 9.1 vCPU-minutes."]}}